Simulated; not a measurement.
{"formula": "CaRhGe3", "space_group": "I4mm", "property": "electric field gradients and quadrupole couplings", "method": {"name": "r²SCAN", "program": "dft", "known_error": "In our tests on 74 crystals, 83 quadrupole couplings of various elements lay typically 10% from the measured ones, and within 25% four times in five, though small ones can be far off."}, "notes": ["The gradients are for atoms at rest. Vzz is the tensor's principal value of largest size. A coupling is the size of eQVzz/h, for the isotope's tabulated quadrupole moment Q (Stone, IAEA, INDC(NDS)-0833, 2021). A site's number counts its element's sites in the structure's order."], "caution": "Some of these results are doubtful; see the notes after them.", "values": {"sites": {"Ca": {"Vzz_1e21_V_per_m2": 0.64, "asymmetry": 0.0, "Vzz_axis": "along c (towards a neighbouring Rh)", "isotope": "43Ca", "quadrupole_coupling_size_MHz": 0.629, "highest_NQR_line_MHz": 0.135}, "Rh": {"Vzz_1e21_V_per_m2": -1.14, "asymmetry": 0.0}, "Ge1": {"Vzz_1e21_V_per_m2": -9.81, "asymmetry": 0.0, "isotope": "73Ge", "quadrupole_coupling_size_MHz": 46.5, "highest_NQR_line_MHz": 7.75}, "Ge2": {"Vzz_1e21_V_per_m2": 14.9, "asymmetry": 0.01, "isotope": "73Ge", "quadrupole_coupling_size_MHz": 70.4, "highest_NQR_line_MHz": 11.7}}}, "structure": {"cell": {"a": 4.38, "c": 10.051}, "sites": [["Ca", "2a", 0, 0, 0], ["Rh", "2a", 0, 0, 0.3514], ["Ge", "2a", 0, 0, 0.5878], ["Ge", "4b", 0, 0.5, 0.2451]], "relaxed_in": "r²SCAN", "starting_structure": "a guess, made by putting other elements into another crystal's structure, and relaxing or resizing it with learned potentials"}, "ground_state": {"method": "r²SCAN", "program": "dft", "energy_above_hull_meV_per_atom": 37, "magnetic_order": "none"}, "notes_on_the_results": {"notes": ["At Rh, Ge1 and Ge2, a coarser mesh of k-points may change the gradient by up to a quarter, or by 0.04 × 10²¹ V/m² where it is small."]}, "run_times": {"this_property": ["r²SCAN single point with electric field gradients, 2 runs (5 atoms): 17 s (2,025 k-points) and 42 s (4,096 k-points) on 4 vCPUs (AMD EPYC)."]}}